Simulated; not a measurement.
{"material": "amorphous Sn₇₀Al₃₀ oxide", "family": "amorphous oxide semiconductors", "design": {"base": "Sn", "second": "Al", "second_percent": 30, "third": null, "third_percent": 0, "fourth": null, "fourth_percent": 0}, "nominal_atomic_percent": {"Al": 10.53, "O": 64.91, "Sn": 24.56}, "method": "One cell of this glass, which learned potentials quenched from the melt and DFT then relaxed. One cell's values scatter about the glass's. Springs kept the hot anions from pairing. So fast a quench leaves more disorder than a real glass has, and the composition may really crystallise or unmix. VASP then calculated the cells in r²SCAN+rVV10 at one k-point, without spin. A cell counts as relaxed if no force is over 0.15 eV/Å. A learned potential proposes how the ions follow a strain or a field, and directions in which it slides are pinned. That can leave one cell's modulus a fifth too high. The moduli are Voigt's averages, an upper bound. Neighbours are counted within 1.32 times the cation's usual distance to its three nearest anions, and their means are over the cations. The mean bond length averages each kind of bond's median. The formation energy is from the elements' crystals and molecules, whose runs had their own cutoff and k-meshes, with no correction. The electrons' responses are plain r²SCAN's. ε∞ is from our DFT code, by perturbation theory on a 3×3×3 mesh, with the cells as VASP had relaxed them. The ions' part of κ is VASP's, with Born charges from a finite field at one k-point. The spectrum is VASP's, of independent electrons on a 3×3×3 mesh, with the empty bands raised by HSE06's shift. Tauc's line is fitted where α is 30,000 to 200,000 per cm, and no gap is given where it ends well below the cells' lowest transitions. The index is at 633 nm, from our DFT code's ε∞, with that spectrum's dispersion.", "check_against_measurements": {"summary": "Against measurements on dense films and bulk glasses of oxides and oxynitrides, this method's mean error, and its root-mean-square error in a change, were: density 1% low and 5% (45 cases); Young's modulus 18% low and 21% (29 cases); index 1% high and 3% (34 cases); dielectric constant κ 3% low and 37% (76 cases); Tauc gap 13% low and 23% (31 cases, and 1 with no value). Over amorphous materials of all sorts, they were 1% high and 2% for 50 bond lengths, and 1% high and 13% for 53 coordination numbers. No formation energy or thermal conductivity was compared. Those cases had ε∞ from VASP's finite field at one k-point, so the index and κ with our DFT code's ε∞ haven't been compared with measurements.", "properties": {"density": {"bar": "met", "least_change_taken_as_resolved": "12%"}, "Young's modulus": {"bar": "missed, with an error in a change of 21% (23% among films), against a bar of 11% and 64% for predicting no change", "least_change_taken_as_resolved": "26%"}, "refractive index": {"bar": "missed, with an error in a change of 4.1% among films, against a bar of 3.5% and 19% for predicting no change", "least_change_taken_as_resolved": "7%"}, "dielectric constant κ": {"bar": "missed, with an error in a change of 37% (45% among films), against a bar of 15% and 90% for predicting no change", "least_change_taken_as_resolved": "57%"}, "mean bond length": {"bar": "missed, with an error in a change of 2.7% among films, against a bar of 2% and 22% for predicting no change", "least_change_taken_as_resolved": "4%"}, "mean coordination number": {"bar": "missed, with an error in a change of 13% (15% among films), against a bar of 10% and 69% for predicting no change", "least_change_taken_as_resolved": "17%"}}}, "atoms_in_the_cell": {"Al": 10, "O": 63, "Sn": 24}, "density_g_per_cm3": 5.967, "youngs_modulus_gpa": 174.741, "mean_coordination": 5.765, "mean_bond_length_angstrom": 2.016, "formation_energy_ev_per_atom": -2.143, "static_dielectric_constant": 13.411, "refractive_index": 2.027, "tauc_gap_ev": 2.811, "bulk_modulus_gpa": 134.947, "shear_modulus_gpa": 68.036, "electronic_dielectric_constant": 3.958, "hse06_gap_between_levels_at_gamma_ev": 2.315, "failures": [], "structure_from_the_learned_potential": {"cubic_cell_side_angstrom": 10.486, "positions_angstrom": {"Al": [[5.338, 2.662, 5.296], [2.248, 3.305, 0.493], [1.365, 0.365, 7.268], [7.87, 8.605, 2.797], [6.511, 0.922, 2.907], [8.733, 0.368, 4.783], [1.005, 0.802, 2.385], [9.308, 7.205, 10.395], [6.867, 6.629, 1.373], [7.162, 4.392, 9.422]], "O": [[2.242, 9.364, 8.33], [7.816, 6.94, 7.211], [3.296, 4.424, 9.809], [10.228, 7.411, 6.332], [7.966, 3.582, 0.424], [10.312, 6.453, 1.296], [0.545, 2.032, 6.901], [0.045, 8.54, 10.471], [7.582, 0.894, 8.55], [2.294, 6.744, 0.095], [3.729, 6.889, 2.327], [5.79, 5.094, 1.102], [9.195, 7.836, 3.748], [9.812, 4.068, 2.535], [5.444, 7.394, 0.263], [6.024, 2.113, 1.619], [1.787, 10.378, 5.595], [7.665, 2.486, 3.501], [2.598, 1.32, 8.217], [8.477, 4.029, 8.067], [3.102, 9.153, 0.854], [1.247, 6.931, 3.448], [10.068, 1.134, 3.576], [5.424, 8.609, 8.121], [10.173, 6.401, 8.917], [3.233, 6.469, 7.961], [0.874, 4.14, 10.14], [7.5, 9.898, 6.257], [3.434, 2.336, 5.319], [6.012, 2.99, 9.484], [6.297, 7.738, 2.806], [8.635, 1.901, 5.772], [5.861, 5.479, 8.542], [3.784, 8.986, 3.693], [9.382, 4.918, 5.046], [2.89, 4.313, 1.824], [5.007, 0.477, 9.295], [8.366, 0.545, 0.777], [8.325, 8.629, 9.115], [4.345, 9.946, 6.327], [9.912, 1.919, 9.557], [5.058, 3.558, 3.623], [7.781, 6.068, 10.123], [0.949, 9.461, 2.827], [7.72, 10.21, 3.497], [3.132, 4.967, 4.947], [5.896, 10.255, 1.562], [5.439, 1.052, 4.339], [3.341, 1.974, 0.054], [4.71, 7.065, 5.817], [9.829, 9.775, 5.554], [10.189, 10.305, 8.019], [3.459, 3.855, 7.436], [1.132, 3.37, 4.437], [0.988, 2.447, 1.547], [2.229, 7.839, 5.676], [7.692, 5.567, 2.628], [6.012, 4.157, 5.949], [1.052, 0.26, 0.517], [2.668, 1.263, 3.046], [8.143, 7.942, 1.177], [0.847, 4.836, 7.25], [5.393, 1.873, 6.985]], "Sn": [[8.94, 8.756, 7.124], [4.742, 5.322, 6.81], [4.764, 8.695, 1.92], [3.544, 8.303, 7.174], [1.604, 5.667, 8.987], [9.874, 3.249, 0.639], [6.677, 3.831, 2.384], [9.109, 2.075, 7.729], [2.81, 0.091, 9.939], [6.656, 7.316, 8.926], [5.99, 0.023, 7.398], [0.599, 8.552, 4.684], [9.76, 10.341, 10.041], [3.302, 6.884, 4.29], [9.423, 5.651, 7.048], [1.333, 7.953, 1.454], [9.585, 2.992, 4.222], [4.254, 2.477, 8.68], [9.636, 5.975, 3.152], [3.529, 0.266, 4.649], [1.878, 3.425, 6.282], [3.978, 5.742, 0.673], [6.628, 1.188, 10.442], [3.034, 3.316, 3.506]]}}, "structure_relaxed_by_dft": {"cubic_cell_side_angstrom": 10.472, "positions_angstrom": {"Al": [[5.339, 2.662, 5.29], [2.246, 3.293, 0.491], [1.357, 0.364, 7.256], [7.856, 8.577, 2.811], [6.501, 0.916, 2.9], [8.704, 0.362, 4.78], [1.005, 0.797, 2.378], [9.29, 7.195, 10.381], [6.863, 6.616, 1.364], [7.158, 4.385, 9.408]], "O": [[2.242, 9.366, 8.316], [7.797, 6.933, 7.195], [3.296, 4.398, 9.792], [10.221, 7.404, 6.333], [7.951, 3.58, 0.423], [10.295, 6.435, 1.291], [0.536, 2.03, 6.882], [0.043, 8.528, 10.457], [7.567, 0.892, 8.542], [2.293, 6.733, 0.089], [3.732, 6.869, 2.322], [5.779, 5.087, 1.109], [9.185, 7.82, 3.753], [9.796, 4.053, 2.534], [5.442, 7.384, 0.259], [6.01, 2.113, 1.617], [1.779, 10.359, 5.584], [7.659, 2.473, 3.494], [2.582, 1.34, 8.203], [8.469, 4.029, 8.061], [3.1, 9.134, 0.847], [1.246, 6.911, 3.44], [10.055, 1.122, 3.569], [5.409, 8.599, 8.113], [10.151, 6.394, 8.904], [3.23, 6.465, 7.958], [0.875, 4.134, 10.118], [7.483, 9.885, 6.249], [3.43, 2.331, 5.312], [6.003, 2.99, 9.477], [6.284, 7.718, 2.803], [8.614, 1.897, 5.766], [5.856, 5.467, 8.529], [3.775, 8.971, 3.686], [9.364, 4.907, 5.043], [2.884, 4.311, 1.817], [4.994, 0.464, 9.287], [8.35, 0.56, 0.78], [8.309, 8.617, 9.111], [4.33, 9.938, 6.318], [9.903, 1.919, 9.546], [5.045, 3.554, 3.615], [7.767, 6.061, 10.116], [0.95, 9.446, 2.822], [7.704, 10.187, 3.49], [3.13, 4.966, 4.935], [5.88, 10.242, 1.555], [5.436, 1.051, 4.335], [3.346, 1.966, 0.068], [4.715, 7.064, 5.795], [9.809, 9.764, 5.548], [10.174, 10.293, 8.014], [3.464, 3.862, 7.412], [1.131, 3.374, 4.43], [0.989, 2.442, 1.542], [2.221, 7.816, 5.672], [7.692, 5.561, 2.618], [6.03, 4.161, 5.921], [1.058, 0.251, 0.52], [2.665, 1.262, 3.037], [8.138, 7.935, 1.186], [0.845, 4.827, 7.23], [5.383, 1.881, 6.979]], "Sn": [[8.926, 8.749, 7.119], [4.753, 5.318, 6.785], [4.756, 8.678, 1.914], [3.535, 8.292, 7.163], [1.597, 5.663, 8.964], [9.862, 3.25, 0.637], [6.667, 3.829, 2.392], [9.092, 2.073, 7.722], [2.818, 0.093, 9.924], [6.643, 7.309, 8.913], [5.971, 0.028, 7.386], [0.603, 8.549, 4.681], [9.745, 10.329, 10.038], [3.299, 6.873, 4.28], [9.406, 5.647, 7.027], [1.331, 7.939, 1.447], [9.578, 2.978, 4.22], [4.242, 2.494, 8.674], [9.638, 5.958, 3.155], [3.523, 0.27, 4.64], [1.881, 3.412, 6.277], [3.972, 5.728, 0.662], [6.609, 1.19, 10.427], [3.024, 3.315, 3.501]]}}, "run_times": ["r²SCAN response to a field in our DFT code, 4 runs (97 atoms): 23 to 29 s each on one H100."]}